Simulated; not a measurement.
{"formula": "Mg2Co3Ga5", "space_group": "C2/c", "property": "plasma frequency and Fermi velocity", "method": {"name": "r²SCAN", "program": "The DFT code and BoltzTraP2 26.3.1", "known_error": "In our tests on 28 metals, its plasma frequencies missed the measured ones by 13% in the median and were mostly too high, most of all in the magnets Fe and FeSn, at 1.7 and 2.6 times the measured."}, "notes": ["BoltzTraP2 interpolated the bands from 543 irreducible k-points. The sums over the Fermi surface are at 300 K, without spin–orbit coupling. The plasma frequency is Drude's, unscreened. All electrons are taken to have one mean free path λ, which isn't calculated. Correlations that make electrons heavier are left out.", "These are the figures of the magnetic order that is given, and can change much with that order.", "The remaining notes are on the crystal's structure and ground state.", "r²SCAN puts the magnetic metals Cr, Fe and Co too low in energy beside many of their compounds, so one that has been made can seem unstable, most of all where that element is among its competing phases.", "r²SCAN can give a metal moments that are too large, or that the real one lacks, and can choose the wrong order."], "structure": {"cell": {"a": 9.893, "b": 11.777, "c": 5.179, "beta": 106.03}, "sites": [["Mg", "8f", 0.1137, 0.2157, 0.0454], ["Co", "4e", 0, 0.5071, 0.25], ["Co", "8f", 0.1473, 0.1466, 0.5478], ["Ga", "4e", 0, 0.9983, 0.25], ["Ga", "8f", 0.1226, 0.346, 0.5537], ["Ga", "8f", 0.2146, 0.4537, 0.09]], "relaxed_in": "r²SCAN", "starting_structure": "a calculated one from the Alexandria database"}, "values": {"plasma_frequency_eV": 2.23, "rms_fermi_velocity_1e5_m_per_s": 2.75, "resistivity_times_mean_free_path_1e-16_ohm_m2": 29.4, "lowest_plasma_frequency_eV": 2.01, "highest_plasma_frequency_eV": 2.45, "resistivity_times_mean_free_path_along_best_axis_1e-16_ohm_m2": 25.1, "resistivity_times_mean_free_path_along_worst_axis_1e-16_ohm_m2": 35.2}, "ground_state": {"method": "r²SCAN", "program": "dft", "energy_above_hull_meV_per_atom": 111, "magnetic_order": "antiferromagnetic"}, "notes_on_the_results": {"notes": ["The plasma frequency is 2.45 eV at 15° from [101], 2.21 along b and 2.01 at 21° from [10−1], with a root mean square of 2.23. On their own k-mesh, these sums have 0.37 states per eV and atom at the Fermi level.", "The resistivity times λ is 25.1 × 10⁻¹⁶ Ω m² at 17° from [101], 29.7 along b and 35.2 at 19° from [10−1], with a harmonic mean of 29.4."]}, "run_times": {"this_property": ["r²SCAN single point with band energies, 6 runs (20 atoms, 336 k-points, spin-polarised): from 3.7 min (bands at 84 k-points) to 8.6 min (bands at 320 k-points) on 16 vCPUs (Intel Xeon), summing to 33 min.", "BoltzTraP2, band interpolation and Boltzmann transport, 3 runs (20 atoms, 16 bands): from 3 s (84 irreducible k-points) to 6 s (543 irreducible k-points) on 4 vCPUs (AMD EPYC), summing to 12 s.", "Together these used 8.9 vCPU-hours."]}}